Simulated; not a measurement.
{"fragment": "I", "formula": "I", "covered_by": "O*, 15 in the cell, or 12.1 a nm²", "face": "tetragonal MoSi₂(112)", "about": "Part of a network of reactions for the thermal atomic layer deposition of MoSi2 on itself. The slab was cut from the crystal at rev-vdW-DF2's lattice (a = 3.215, c = 7.867 Å), and is 8.3 Å thick, with its lowest 57% of atoms held and Si outermost. In rev-vdW-DF2 it had the lowest surface energy of 19 endings of 9 low-index faces that aren't polar, each in its smallest cell, at chemical potentials midway between those of the film's equilibria with its two neighbouring solids. In rev-vdW-DF2's tests of this slab with Cl, CO and an adatom, a finer k-mesh than the energies' moved an energy of adsorption by up to 0.02 eV (1.8%), a wider cell (where the site was the same) by 0.03 eV (2.3%), and more held layers by 0.09 eV (7.4%), where the percentages are of those energies' mean size. Its outer atoms shift off their symmetric places, in patterns that lie within 0.02 eV a cell of one another. The film is taken to be this form of the crystal, though it may grow in another, or be amorphous.", "method": "Plane-wave PAW DFT in our DFT code. rev-vdW-DF2 made the structures and vibrations, from starts that learned potentials proposed, and r²SCAN+rVV10, optB88-vdW and RPBE are single points on those structures. optB88-vdW is close kin to rev-vdW-DF2, so their agreement shows little. RPBE has no dispersion, so it binds large fragments too weakly, to the slab and to each other. A star marks what is adsorbed. Energies are electronic, with no zero-point energy unless they say so. PET-MAD ran with D3 dispersion. The slab is Mo24Si60, with its lowest 48 atoms held, in a cell of 1.24 nm² by 25 Å, with a dipole correction. Its k-mesh is 2×2 shifted for structures and 3×3 for energies, which are extrapolated from a Gaussian smearing of 0.2 eV. Each energy had a search for lower electronic states. rev-vdW-DF2's also tested for a magnet, and the other methods have spin only where it found one. In a bond or a structure the slab's atoms are marked (s) and the layer's (l), and z is from the slab's highest atom under the layer alone. Atoms count as bonded within 1.22 times the sum of their covalent radii plus 0.1 Å, and hollows of different stacking aren't told apart. Wavenumbers are with the slab held still, so by the reduced mass the stretch of a bond to one of its atoms is too low, by up to about half where that atom is much the lighter. The layer is held still too, so the stretch of a heavy atom's bond to one of its light atoms can be several times too low. The layer's copies are spectators, and whatever the equation names is added to them. Every structure has that same count, which stay whole on the slab but are arranged anew, and its energy is taken against the layer alone, as its own search arranged it, which needn't be the lowest way. What is added can squeeze the spectators into the rest of a small cell, which can cost more than on a wide face at this coverage. Only a metal atom that is added, bare or in a complex, may bond to spectators, and not if one of its ligands is their like. Any other bond to one counts as another species, and so as another step. Whether such a layer would form, or last at a process's temperature, isn't tested here.", "the_layer_alone_in_rev-vdW-DF2": {"copies_by_their_bonds": {"O to 2 Si": 9, "O to 1 Mo and 2 Si": 6}, "it_rebuilds_the_face": "It moves atoms of the slab by up to about 1.5 Å."}, "known_errors": ["Against 9 binding energies of H, O and small molecules on Ru, Rh and Ir, derived from measurements, the mean absolute error was 0.33 eV (29% of the mean size) in rev-vdW-DF2, 0.49 (43%) in r²SCAN+rVV10, 0.33 (29%) in optB88-vdW and 0.29 (25%) in RPBE. In rev-vdW-DF2, all of them were too strong. RPBE's error is mostly that of NH₃ and two alkanes, which it binds too weakly or not at all. In rev-vdW-DF2, 7 differences between them of over 0.2 eV (0.61 on average) were 25% off, and 100% had the right sign. So rev-vdW-DF2 missed our pass mark (0.2 eV and 25%, with differences under 50% off and 85% right in sign). Trends between faces are barely tested. No measured case had a halogen, a precursor or a large ligand, or was on Mo or a compound.", "That check is of clean faces. Among spectators only two values were checked, water's binding among O on Ru and CO's barrier to burning among O on Rh (with 0.44 of a layer, against the measured 0.5), and the mean absolute error was 0.18 eV (20% of the mean size) in rev-vdW-DF2, 0.33 (37%) in r²SCAN+rVV10, 0.18 (21%) in optB88-vdW and 0.27 (30%) in RPBE. These are too few for a pass.", "A lower arrangement may exist. A fragment that is no step's reactant has seldom had such a start.", "Of 161 random states and tops on covered faces, a search twice as long from another seed found one lower by over 0.1 eV for 29 (18%), by 1.12 eV at most, and only a higher one for 25. It found one for 1 of the 2 that had none.", "In 14 random cases with no spin in the narrower cells, VASP's r²SCAN+rVV10 gave the saddles' heights over their two ends within 0.008 eV of this program's on average (1.0% of their mean size), and 0.04 eV at worst."], "search": "The learned potential PET-MAD relaxed 62 starts, and then 32 changes to the lowest. Some were set aside, as one of the slab's atoms left its site (4 starts). Another learned potential relaxed the lowest again. DFT relaxed 2 of the proposed structures.", "reaction": "I(g) → I*", "its_energy_eV": {"covered": {"rev-vdW-DF2": -2.23, "r²SCAN+rVV10": -2.22, "optB88-vdW": -2.32, "RPBE": -1.66, "range": "0.66 eV, 31% of their mean size (0.10 eV without RPBE)", "signs": "agree"}, "clean": {"rev-vdW-DF2": -2.72, "r²SCAN+rVV10": -2.79, "optB88-vdW": -2.73, "RPBE": -2.32}}, "rise_from_the_clean_face_eV": {"rev-vdW-DF2": 0.49, "r²SCAN+rVV10": 0.58, "optB88-vdW": 0.41, "RPBE": 0.66, "range": "0.25 eV, 47% of their mean size (0.17 eV without RPBE)", "signs": "agree"}, "in_rev-vdW-DF2": {"bonded": "I to 1 Si", "bonded_on_the_clean_face": "I to 1 Si", "bonds_to_the_slab_Å": {"I1–Si(s)": [2.49]}, "bader_charge_e": -0.44, "work_function_eV": {"the_layer_alone": 5.82, "with_it": 5.94}, "to_the_nearest_spectators_Å": ["I1–O(l) 3.35", "I1–O(l) 3.41", "I1–O(l) 3.85"], "structure_Å": "I1 0.00 0.00 2.19; Si(s) -0.53 -0.44 -0.20; O(l) -0.69 -2.18 -0.26; O(l) -2.30 -0.27 -0.30; O(l) 1.66 -3.13 0.68"}, "notes_on_the_results": {"doubts": ["I*, with the layer, moves an atom of the slab by about 1.47 Å, so it doesn't simply lie on the face as that was cut."]}, "run_times": ["a search for a fragment's layers with the learned potential PET-MAD (105 atoms): 2,355 s on 16 vCPUs (AMD EPYC).", "anneals by molecular dynamics, and relaxations with a learned potential, and not DFT (99 atoms): 109 s on one shared H100.", "relaxations with a learned potential, and not DFT, 2 runs (99 to 100 atoms): 1 s each on one shared H100.", "rev-vdW-DF2 relaxation of a slab in our DFT code, 7 runs (99 to 100 atoms): 56 to 125 s each on 16 vCPUs (AMD EPYC, Intel Xeon).", "rev-vdW-DF2 single point on a slab in our DFT code, with a search for lower electronic states, 3 runs (99 to 100 atoms): 24 to 308 s each on 16 vCPUs (AMD EPYC).", "a search for a fragment's poses with the learned potential PET-MAD (85 atoms): 69 s on 16 vCPUs (AMD EPYC).", "a search for a fragment's poses among spectators with the learned potential PET-MAD (100 atoms): 552 s on 16 vCPUs (AMD EPYC).", "r²SCAN+rVV10 single point on a slab in our DFT code, with a search for lower electronic states, 2 runs (99 to 100 atoms): 122 to 207 s each on 16 vCPUs (AMD EPYC, Intel Xeon).", "optB88-vdW single point on a slab in our DFT code, with a search for lower electronic states, 2 runs (99 to 100 atoms): 39 to 63 s each on 16 vCPUs (AMD EPYC).", "RPBE single point on a slab in our DFT code, with a search for lower electronic states, 2 runs (99 to 100 atoms): 28 to 89 s each on 16 vCPUs (AMD EPYC, Intel Xeon).", "rev-vdW-DF2 force constants of an adsorbate by finite differences in our DFT code (100 atoms): 116 s on 16 vCPUs (Intel Xeon)."]}